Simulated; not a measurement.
{"formula": "CsRbCo2Br8", "space_group": "P-1", "property": "effective masses", "method": {"name": "r²SCAN+U+rVV10 without spin–orbit coupling or phonons, as the bare bands' conductivity masses, averaged over each edge's carriers at 300 K", "program": "The DFT code and BoltzTraP2 26.3.1"}, "notes": ["A carrier's mass is the harmonic mean over directions.", "The distance to the next band is the least at one k-point, among the states within 0.1 eV of the edge.", "The moments are held in their order, which a real crystal may have lost at 300 K. Another order, even of nearly the same energy, can halve or double a heavy mass.", "Values are capped at 50 mₑ. A heavier mass is only rough, and the interpolation's noise can make it far too light.", "These masses can depend strongly on the U, and with the same U two codes differed by a quarter in one of our tests. Real carriers in such a crystal may hop as small polarons, which are left out.", "The remaining notes are on the crystal's structure and ground state.", "In our tests on five chlorides and bromides, the gap in r²SCAN with a U was up to 1.5 eV too narrow.", "r²SCAN+U+rVV10 can choose the wrong magnetic order, or give one to a crystal that really has none.", "With a U, an order of the d orbitals can distort a crystal far more than it really does."], "caution": "Some of these results are doubtful; see the notes after them.", "structure": {"cell": {"a": 6.92, "b": 7.172, "c": 10.463, "alpha": 90.52, "beta": 108.64, "gamma": 118.84}, "sites": [["Cs", "1a", 0, 0, 0], ["Rb", "1g", 0, 0.5, 0.5], ["Co", "2i", 0.472, 0.7434, 0.2228], ["Br", "2i", 0.1377, 0.9682, 0.6893], ["Br", "2i", 0.2704, 0.8563, 0.3126], ["Br", "2i", 0.3238, 0.6612, 0.9849], ["Br", "2i", 0.4516, 0.4347, 0.3031]], "relaxed_in": "r²SCAN+U+rVV10 (U = 2.3 eV on Co)", "starting_structure": "a calculated one from the Alexandria database"}, "values": {"electron_mass_mₑ": 28, "electron_masses_by_direction_mₑ": {"at 5° from [110]": 12, "at 18° from [1−10]": "over 50", "at 18° from the normal to the ab plane": "over 50"}, "electron_density_of_states_mass_mₑ": 17, "effective_density_of_conduction_states_at_300_K_per_cm3": 1.8e+21, "distance_to_the_next_conduction_band_of_its_spin_eV": 0.0, "hole_mass_mₑ": 6.3, "hole_masses_by_direction_mₑ": {"at 13° from [1−11]": 3.6, "at 23° from [011]": 9.0, "at 24° from [110]": 11}, "hole_density_of_states_mass_mₑ": 6.9, "effective_density_of_valence_states_at_300_K_per_cm3": 4.5e+20, "distance_to_the_next_valence_band_of_its_spin_eV": 0.0}, "ground_state": {"method": "r²SCAN+U+rVV10", "program": "dft", "energy_above_hull_meV_per_atom": 130, "magnetic_order": "antiferromagnetic"}, "notes_on_the_results": {"notes": ["Electrons: 12.0 mₑ at 5° from [110], 66 at 18° from [1−10] and 110 at 18° from the normal to the ab plane, with a harmonic mean of 27.9. Their density-of-states mass, with all bands and valleys, is 17.0 mₑ. At the edge's own wavevector, the next band of its spin lies 0.02 eV higher. Among the states within 0.1 eV of the edge, that vertical distance falls to zero.", "The magnetic cell is twice as large as the crystal's primitive cell. That folds the bands, so the next band can be the same one, brought from another wavevector.", "The remaining notes are on the crystal's structure and ground state.", "The crystal's relaxation began in space group R-3 with 12 atoms in the primitive cell, and didn't keep that symmetry."], "on_the_method": {"known_error": "We have no test on magnets or on bands as narrow as its electrons' and holes', whose masses depend strongly on the functional and the U, and whose real carriers often hop as small polarons."}}, "run_times": {"this_property": ["r²SCAN+U+rVV10 single point with band energies, 6 runs (24 atoms, 54 k-points, spin-polarised): from 44 s (bands at 2 k-points) to 5.7 min (bands at 320 k-points) on 16 vCPUs (Intel Xeon), summing to 21 min.", "BoltzTraP2, band interpolation and Boltzmann transport (24 atoms, 34 bands, 478 irreducible k-points): 11 s on 4 vCPUs (AMD EPYC).", "Together these used 5.6 vCPU-hours."]}}